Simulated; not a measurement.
{"step": "CH2C* → CHC* + H*", "face": "γ-TiAl(110)", "about": "Part of a network of reactions for the thermal atomic layer deposition of TiAl on itself. The slab was cut from the crystal at rev-vdW-DF2's lattice (a = 2.808, c = 4.064 Å), and is 8.4 Å thick, with its lowest 57% of atoms held and Al outermost. Its indices are those of the usual four-atom cell, whose a is √2 times that one. In rev-vdW-DF2 it had the lowest surface energy, by only 1 to 3%, of 8 endings of 5 low-index faces that aren't polar, each in its smallest cell, at chemical potentials midway between those of the film's equilibria with its two neighbouring solids. In rev-vdW-DF2's tests of this slab with Cl, CO and an adatom, a finer k-mesh than the energies' moved an energy of adsorption by up to 0.02 eV (1.3%), a wider cell (where the site was the same) by 0.02 eV (1.4%), and more held layers by 0.09 eV (6.0%), where the percentages are of those energies' mean size. The film is taken to be this form of the crystal, though it may grow in another, or be amorphous. The clean slab has no moment in rev-vdW-DF2, but r²SCAN+rVV10 has a magnetic state that is 5 meV an atom lower, which isn't used.", "method": "Plane-wave PAW DFT in our DFT code. rev-vdW-DF2 made the structures and vibrations, from starts that learned potentials proposed, and r²SCAN+rVV10, optB88-vdW and RPBE are single points on those structures. optB88-vdW is close kin to rev-vdW-DF2, so their agreement shows little, and RPBE has no dispersion, so it binds large fragments too weakly. A star marks what is adsorbed. Each fragment is alone in its cell on a clean face, where a film that grows is crowded and rough. Energies are electronic, with no zero-point energy unless they say so. The slab is Al48Ti36, with its lowest 48 atoms held, in a cell of 1.37 nm² by 25 Å, with a dipole correction. Its k-mesh is 2×2 shifted for structures and 3×3 for energies, which are extrapolated from a Gaussian smearing of 0.2 eV. Each energy had a search for lower electronic states. rev-vdW-DF2's also tested for a magnet, and the other methods have spin only where it found one. Wavenumbers are with the slab held still, so by the reduced mass the stretch of a bond to one of its atoms is too low, by up to about half where that atom is much the lighter. Reactants and products are each at their lowest found, and apart, from runs that aren't among those timed here. Atoms count as bonded within 1.22 times the sum of their covalent radii plus 0.1 Å, and hollows of different stacking aren't told apart.", "search": "The learned potential PET-MAD began 18 scans and 40 guesses with the bonds half made, and refined the lowest, which it also tried at 24 other places. Another learned potential climbed from 32 copies of the lowest tops. DFT tried 1 of the lowest paths, and a lower one may exist. Moves between sites and conformers are taken to be faster than the step. One calculator jumped between all these structures, which is the likely cause of any warning on its trajectory's energy.", "known_errors": ["Against 15 barriers of small molecules on Ru, Rh, Ir and NiAl, derived from measurements (three are those of functionals that match molecular beams, one of them RPBE), the mean absolute error was 0.41 eV (46% of the mean size) in rev-vdW-DF2, 0.50 (55%) in r²SCAN+rVV10, 0.35 (39%) in optB88-vdW and 0.16 (18%) in RPBE. On average rev-vdW-DF2 put the 7 from the gas 0.56 eV (77%) too low, the 5 splittings on the surface 0.29 eV (31%) too low and the 3 recombinations 0.28 eV (22%) too high. In rev-vdW-DF2, 29 differences between them of over 0.2 eV (0.87 on average) were 58% off, and 86% had the right sign. So rev-vdW-DF2 missed our pass mark (0.2 eV and 25%, with differences under 50% off and 85% right in sign). RPBE met it. Trends between faces are barely tested. No measured case had a halogen, a precursor or a large ligand, or was on Mo or a silicide.", "A random 162 steps were searched again on PET-MAD alone, about three times as hard and from another seed. In rev-vdW-DF2 its top was over 0.1 eV lower (about 14% of a typical barrier) in 24, and that much higher in 11. Only 10 of the lower ones were converged saddles that lead to the products, and those were at most 0.5 eV lower.", "As a test of the program alone, VASP made r²SCAN+rVV10 single points on the same structures for 1099 steps of smaller fragments without spin. Its barriers differed from our DFT code's by a mean 0.004 eV (0.6% of their mean size), and by at most 0.03."], "outcome": "The top is a saddle that was converged on DFT's forces, with a negative curvature along its mode. DFT relaxations from its two sides gave the structures before and after it. Those could stop at 0.05 eV/Å, so either may be a shelf and no true minimum.", "top_above_the_reactants_eV": {"rev-vdW-DF2": 0.55, "r²SCAN+rVV10": 0.53, "optB88-vdW": 0.64, "RPBE": 0.71, "range": "0.18 eV, 30% of their mean size (0.11 eV without RPBE)"}, "reaction_energy_eV": {"rev-vdW-DF2": -0.52, "r²SCAN+rVV10": -0.59, "optB88-vdW": -0.48, "RPBE": -0.3, "range": "0.29 eV, 61% of their mean size (0.11 eV without RPBE)", "signs": "agree"}, "rates": {"about": "By transition-state theory, at kT/h over the highest in free energy of the top and the two sides, with no tunnelling, diffusion or count of equivalent paths. Where two fragments meet, a constant is per site, and is to be multiplied by both coverages. The adsorbate's atoms vibrate harmonically on a rigid slab, with imaginary modes and those under 50 cm⁻¹ raised to that, which understates the entropy of what is loosely bound.", "°C": [200, 300, 400], "forward": {"rev-vdW-DF2_zero_point_change_to_the_top_eV": -0.1, "rev-vdW-DF2_prefactor_over_the_top_at_300_°C_per_s": "1.7e+12", "log10_rate_constant_per_s": {"rev-vdW-DF2": [7.4, 8.3, 8.9], "r²SCAN+rVV10": [7.7, 8.5, 9.0], "optB88-vdW": [6.5, 7.5, 8.2], "RPBE": [5.7, 6.9, 7.7], "range": [2.0, 1.6, 1.3], "range_without_RPBE": [1.2, 1.0, 0.8]}}, "backward": {"rev-vdW-DF2_zero_point_change_to_the_top_eV": -0.01, "rev-vdW-DF2_prefactor_over_the_top_at_300_°C_per_s": "8.7e+12", "log10_rate_constant_per_s": {"rev-vdW-DF2": [1.6, 3.6, 5.0], "r²SCAN+rVV10": [1.1, 3.2, 4.7], "optB88-vdW": [1.0, 3.2, 4.6], "RPBE": [2.2, 4.1, 5.4], "range": [1.2, 0.9, 0.8], "range_without_RPBE": [0.6, 0.4, 0.4]}}}, "in_rev-vdW-DF2": {"apart": {"CH2C*": "C to 2 Al and 2 Ti; C to 1 Al", "CHC*": "C to 2 Al and 2 Ti; C to 2 Al and 1 Ti", "H*": "H to 1 Al and 2 Ti"}, "along_the_path": {"before": {"eV_against_the_top_on_the_structures_mesh": -0.57, "parting_C2–H3_Å": 1.1, "bonded": "C to 2 Al and 2 Ti; C to 1 Al"}, "top": {"eV_against_the_top_on_the_structures_mesh": 0.0, "parting_C2–H3_Å": 1.27, "bonded": "C to 2 Al and 2 Ti; C to 2 Al and 1 Ti; H to 1 Ti"}, "after": {"eV_against_the_top_on_the_structures_mesh": -0.98, "parting_C2–H3_Å": 2.42, "bonded": "C to 2 Al and 2 Ti; C to 2 Al and 1 Ti; H to 1 Al and 2 Ti"}}, "at_the_top": {"bonds_to_the_slab_Å": {"C1–Ti(s)": [2.0, 2.17], "C1–Al(s)": [2.13, 2.17], "C2–Al(s)": [2.11, 2.48], "C2–Ti(s)": [2.38], "H3–Ti(s)": [1.94]}, "own_bonds_Å": {"C1–C2": 1.44, "C2–H3": 1.27, "C2–H4": 1.1}, "bader_charge_e": -2.46, "bader_charges_e": {"C1": -1.53, "C2": -0.82, "H3": -0.17, "H4": 0.07}, "work_function_eV": {"clean": 4.29, "with_it": 4.08}, "d_band_centre_of_the_bonded_atoms_when_clean_eV": 1.13, "largest_move_of_a_slab_atom_Å": 0.21, "wavenumbers_cm-1": "120i 294 390 427 450 486 848 935 1073 1263 1476 2981", "structure_Å": "C1 0.00 0.00 0.25; C2 -0.57 -1.14 0.94; H3 -0.15 -2.24 0.48; H4 -0.38 -1.35 2.00; Ti(s) 0.14 -1.51 -1.30; Ti(s) 0.08 1.34 -1.24; Al(s) -2.12 0.04 0.13; Al(s) 2.17 0.01 0.07; Al(s) -2.10 -2.82 -0.04"}}, "run_times": ["a search for a fragment's poses with the learned potential PET-MAD (88 atoms): 255 s on 16 vCPUs (Intel Xeon).", "a search for a step's saddles with the learned potential PET-MAD (88 atoms): 1,047 s on 16 vCPUs (AMD EPYC).", "rev-vdW-DF2 search for a saddle and its ends in our DFT code, with the learned potential PET-MAD choosing the steps (88 atoms): 1,250 s on 16 vCPUs (Intel Xeon).", "rev-vdW-DF2 relaxation of a slab in our DFT code (84 atoms): 24 s on 16 vCPUs (AMD EPYC).", "rev-vdW-DF2 single point on a slab in our DFT code, with a search for lower electronic states, 3 runs (84 to 88 atoms): 22 to 413 s each on 16 vCPUs (AMD EPYC, Intel Xeon).", "r²SCAN+rVV10 single point on a slab in our DFT code, with a search for lower electronic states, 2 runs (84 to 88 atoms): 85 to 153 s each on 16 vCPUs (AMD EPYC).", "optB88-vdW single point on a slab in our DFT code, with a search for lower electronic states, 2 runs (84 to 88 atoms): 35 to 52 s each on 16 vCPUs (AMD EPYC).", "RPBE single point on a slab in our DFT code, with a search for lower electronic states, 2 runs (84 to 88 atoms): 26 to 78 s each on 16 vCPUs (AMD EPYC, Intel Xeon).", "searches for saddles and their ends with a learned potential, and not DFT (88 atoms): 7 s on one shared H100.", "rev-vdW-DF2 force constants of an adsorbate by finite differences in our DFT code (88 atoms): 292 s on 16 vCPUs (AMD EPYC)."]}